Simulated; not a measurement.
{"formula": "Sc2MgHg", "space_group": "Fm-3m", "property": "optical response and colour of a metal", "method": {"name": "r²SCAN", "program": "dft", "known_error": "In our tests on 21 metals, its reflectance near 633 nm missed the measured one by 4 percentage points in the median, but by 19 to 28 in copper, TiN and AuAl₂, and in an earlier test by 38 in VN."}, "notes": ["The spectrum is that of independent particles, without local fields or spin–orbit coupling. The free electrons' damping isn't calculated, but taken as 0.1 eV. The transitions between bands are smeared by 0.1 eV, and their lifetimes, which would smooth peaks and dips, are left out.", "A reflectance is a flat surface's at normal incidence, and the colour is that of its mirror reflection in daylight. They and ε are means over polarisations. The film is free-standing and has that mean ε, and the sunlight is AM1.5G. The sphere is far smaller than the wavelength, and a value for a range is a mean over photon energy.", "These are the figures of the magnetic order that is given, and can change much with that order. The plasma energy and colour can be far off if the moments are false. Its magnetic order, with its orbitals, has less symmetry than the structure, and so adds to any difference between polarisations. Domains, or warmth, would average that part out.", "The lowest plasmon is taken as the first energy at which ε₁ rises through zero with an ε₂ under 2, or under 5 if that zero is sharp. The strongest peak of energy loss can lie far higher. Over 8 eV ε₁ often grazes zero, so the plasmon can be many eV wide, and another zero could have counted. Its energy hasn't been tested against measurement."], "caution": "The crystal's structure or ground state is in some doubt; see the notes after the results.", "values": {"unscreened_plasma_energy_of_free_electrons_eV": 2.28, "lowest_plasmon_eV": 11.84, "interband_onset_eV": null, "reflectance_percent": {"450 nm": 46, "550 nm": 45, "633 nm": 46, "650 nm": 47}, "permittivity_at_633_nm": {"ε1": 0.99, "ε2": 14}, "interband_ε2": {"0.5 eV": 91, "0.75 eV": 30, "1 eV": 23, "1.25 eV": 24, "1.5 eV": 18, "2 eV": 14, "3 eV": 10, "5 eV": 7.0}, "colour_CIELAB": {"L*": 73, "a*": 2, "b*": -1, "C*": 2}, "sunlight_absorbed_by_an_opaque_piece_percent": 48, "daylight_through_a_10_nm_film_percent": 33, "width_of_hyperbolic_range_eV": null, "absorption_of_a_small_sphere_in_water_um2_per_um3": {"400 to 700 nm": 19, "700 to 1350 nm": 7.5}, "mean_interband_ε2_from_800_to_2500_nm": 30}, "structure": {"cell": {"a": 7.042}, "sites": [["Sc", "8c", 0.25, 0.25, 0.25], ["Mg", "4a", 0, 0, 0], ["Hg", "4b", 0.5, 0.5, 0.5]], "relaxed_in": "r²SCAN", "starting_structure": "a calculated one from the Materials Project"}, "ground_state": {"method": "r²SCAN", "program": "dft", "energy_above_hull_meV_per_atom": 58, "magnetic_order": "antiferromagnetic", "kind_of_order_is_decided_in_this_method": false}, "notes_on_the_results": {"notes": ["The free electrons' plasma energy is 2.28 eV (2.4 along c, 2.2 at 44° from b and 2.2 at 44° from a). The mean ε₁ first rises through zero at 0.22 eV, but with an ε₂ of 142 that is too damped to count as a plasmon. The lowest zero that is sharp, or has little loss, is the plasmon at 11.84 eV.", "Up to 8 eV, the mean ε₂ of the transitions between bands has local peaks of 9.3 at 4.6 eV and 14 at 5.5 eV. It is already over 1 at 0.3 eV, the lowest energy that is looked at, so no onset is given. A clear window, in which it stays under 1 just above the plasmon, is looked for only where the plasmon lies under 5 eV.", "Between 0.5 and 5 eV, a small sphere of it in water absorbs with its most prominent peak at 4.88 eV, where its cross-section for each volume is 60 μm² per μm³ and ε is −0.33 + 6.8i for the polarisation that absorbs most. The sphere's plasmon needs ε₁ near −3.5 and a small ε₂.", "From 0.99 eV to 1.30 eV, ε₁ is negative for one polarisation and positive for another, and that is the widest of several such stretches. But to count as hyperbolic it has to be larger in size than ε₂ in both, and no such range is 0.05 eV wide. Within that stretch it comes nearest at 1.13 eV, where ε is −3.8 + 25i along c and 2.7 + 24i along b.", "The order of its spins splits polarisations that the structure makes alike, so its contrast between polarisations and any hyperbolic range may owe something to that order, and aren't given as values.", "The remaining notes are on the crystal's structure and ground state.", "The magnetic order is undecided, since the lowest states are too close to rank with confidence. DFT often gives a metal weak moments that the real one lacks, so this one's may not be real.", "In its magnetic order, a distortion strains the crystal by up to 0.8%, which is averaged out in the structure that is given."]}, "run_times": {"this_property": ["r²SCAN single point with independent-particle optics (8 atoms, 1,372 k-points, 123 bands, k·p interpolation between the k-points, spin-polarised): 88 s on 16 vCPUs (Intel Xeon)."]}}